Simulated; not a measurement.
{"material": "amorphous Zr₀.₇Zn₀.₃O₁.₂₄N₀.₃₁ on 4H-SiC", "family": "amorphous insulators on GaN and silicon carbide", "design": {"channel": "4H-SiC", "host": "Zr", "guest": "Zn", "share": 0.3, "nitrogen": 0.2}, "what": "one periodic stack of amorphous Zr₀.₇Zn₀.₃O₁.₂₄N₀.₃₁ and 4H-SiC(0001), with two interfaces", "formula": "Zn12Zr28C120H24N14O59Si120", "method": "Quenched from the melt with the learned potential PET-MAD, and partly relaxed in r²SCAN with the channel's inner planes held. The barriers use this stack's line-up, HSE06 edges for the channel, and dielectric-dependent PBE0 edges for the vibrating glass. The channel is two mirrored halves, whose backs are capped with hydrogen and face each other across a gap.", "check_against_measurements": {"summary": "Barriers for holes were compared with 18 photoemission values from three groups, mostly of simple oxides on GaN. A change of insulator within one group's values was 0.63 eV off, against 1.03 eV for predicting no change, but among the metal oxides alone it was hardly better than predicting no change. Barriers for electrons failed the same check (1.6 eV off, no better than no change), and oxynitrides, the interface's own dipole and the other properties are unchecked.", "properties": {"barrier for holes": {"bar": "missed, with an error in a change of 0.63 eV, where 0.5 was allowed and predicting no change gives 1.03", "least_change_taken_as_resolved": "0.65 eV"}}, "failed": {"barrier for electrons": "an error in a change of 1.63 eV, against a bar of 0.50 and 1.60 for predicting no change"}}, "known_limit": "Against 12 measured cases on GaN and SiC, ten of this method's conduction edges were within about 0.8 eV, as often high as low. MgO's was about 3 eV too low, and that of an oxide of Al and Ti 1.5 eV too high. So a change in the barrier for electrons between insulators was no better than predicting none.", "caveats": ["By our own rule, a cell is partly crystallised if its cations' strongest Bragg peak is over half a perfect crystal's. Glassy ones have 0.15 to 0.4 of it, and some lie between.", "The hybrid's gaps of these glasses can miss those of real films by about 2 eV either way. Silica's is 9.9 eV against a measured 8.9 (Afanas'ev and Stesmans, 2000), and MgO's barriers on GaN are 2.3 eV for holes and 0.1 for electrons, against a measured 1.2 and 2.8 (Supardan and colleagues, 2019)."], "quench_ps": 14.1, "partly_crystallised": false, "strongest_bragg_peak_of_the_cations": 0.276, "barriers_ev": {"electrons": 0.139, "holes": 0.876}, "r2scan_gap_at_one_k_point_ev": 2.491, "largest_force_left_ev_angstrom": 0.129, "structure_from_learned_potential": {"lattice_angstrom": [[9.228, 5.328, 0.0], [-9.228, 5.328, 0.0], [0.0, 0.0, 43.996]], "sites_fractional": [["Si", 0.0102, 0.5086, 0.6249], ["Si", 0.1688, 0.8404, 0.6228], ["Si", 0.9998, 0.0033, 0.6234], ["Si", 0.1641, 0.3328, 0.6238], ["Si", 0.3365, 0.6688, 0.6224], ["Si", 0.335, 0.1707, 0.6219], ["Si", 0.5006, 0.502, 0.6228], ["Si", 0.6672, 0.8363, 0.6211], ["Si", 0.5009, 0.0006, 0.6237], ["Si", 0.6625, 0.333, 0.6254], ["Si", 0.8364, 0.6677, 0.6221], ["Si", 0.8342, 0.1715, 0.6221], ["C", 0.1712, 0.6736, 0.609], ["C", 0.3361, 0.0036, 0.6088], ["C", 0.1659, 0.1682, 0.609], ["C", 0.3318, 0.4993, 0.6091], ["C", 0.5008, 0.8355, 0.6083], ["C", 0.5016, 0.3362, 0.6086], ["C", 0.6685, 0.6686, 0.6085], ["C", 0.8348, 0.0034, 0.6085], ["C", 0.6652, 0.1687, 0.6095], ["C", 0.835, 0.4989, 0.6104], ["C", 0.001, 0.8372, 0.6086], ["C", 0.0023, 0.3383, 0.609], ["Si", 0.1671, 0.6677, 0.5659], ["Si", 0.334, 0.0004, 0.5657], ["Si", 0.1662, 0.167, 0.5658], ["Si", 0.3326, 0.4993, 0.5659], ["Si", 0.4998, 0.8338, 0.5654], ["Si", 0.5007, 0.3339, 0.5658], ["Si", 0.6669, 0.6667, 0.5655], ["Si", 0.8339, 0.0006, 0.5655], ["Si", 0.6661, 0.1673, 0.5661], ["Si", 0.8334, 0.499, 0.5665], ["Si", 0.0002, 0.8341, 0.5656], ["Si", 0.0006, 0.3347, 0.566], ["C", 0.1667, 0.5, 0.5515], ["C", 0.3333, 0.8333, 0.5515], ["C", 0.1667, 1.0, 0.5515], ["C", 0.3333, 0.3333, 0.5515], ["C", 0.5, 0.6667, 0.5515], ["C", 0.5, 0.1667, 0.5515], ["C", 0.6667, 0.5, 0.5515], ["C", 0.8333, 0.8333, 0.5515], ["C", 0.6667, 1.0, 0.5515], ["C", 0.8333, 0.3333, 0.5515], ["C", 0.0, 0.6667, 0.5515], ["C", 0.0, 0.1667, 0.5515], ["Si", 0.1667, 0.5, 0.5084], ["Si", 0.3333, 0.8333, 0.5084], ["Si", 0.1667, 1.0, 0.5084], ["Si", 0.3333, 0.3333, 0.5084], ["Si", 0.5, 0.6667, 0.5084], ["Si", 0.5, 0.1667, 0.5084], ["Si", 0.6667, 0.5, 0.5084], ["Si", 0.8333, 0.8333, 0.5084], ["Si", 0.6667, 1.0, 0.5084], ["Si", 0.8333, 0.3333, 0.5084], ["Si", 0.0, 0.6667, 0.5084], ["Si", 0.0, 0.1667, 0.5084], ["C", 0.1667, 0.6667, 0.4941], ["C", 0.3333, 0.0, 0.4941], ["C", 0.1667, 0.1667, 0.4941], ["C", 0.3333, 0.5, 0.4941], ["C", 0.5, 0.8333, 0.4941], ["C", 0.5, 0.3333, 0.4941], ["C", 0.6667, 0.6667, 0.4941], ["C", 0.8333, 0.0, 0.4941], ["C", 0.6667, 0.1667, 0.4941], ["C", 0.8333, 0.5, 0.4941], ["C", 0.0, 0.8333, 0.4941], ["C", 0.0, 0.3333, 0.4941], ["Si", 0.1667, 0.6667, 0.4512], ["Si", 0.3333, 0.0, 0.4512], ["Si", 0.1667, 0.1667, 0.4512], ["Si", 0.3333, 0.5, 0.4512], ["Si", 0.5, 0.8333, 0.4512], ["Si", 0.5, 0.3333, 0.4512], ["Si", 0.6667, 0.6667, 0.4512], ["Si", 0.8333, 0.0, 0.4512], ["Si", 0.6667, 0.1667, 0.4512], ["Si", 0.8333, 0.5, 0.4512], ["Si", 0.0, 0.8333, 0.4512], ["Si", 0.0, 0.3333, 0.4512], ["C", 1.0, 0.5, 0.437], ["C", 0.1667, 0.8333, 0.437], ["C", 0.0, 0.0, 0.437], ["C", 0.1667, 0.3333, 0.437], ["C", 0.3333, 0.6667, 0.437], ["C", 0.3333, 0.1667, 0.437], ["C", 0.5, 0.5, 0.437], ["C", 0.6667, 0.8333, 0.437], ["C", 0.5, 1.0, 0.437], ["C", 0.6667, 0.3333, 0.437], ["C", 0.8333, 0.6667, 0.437], ["C", 0.8333, 0.1667, 0.437], ["Si", 1.0, 0.5, 0.394], ["Si", 0.1667, 0.8333, 0.394], ["Si", 0.0, 0.0, 0.394], ["Si", 0.1667, 0.3333, 0.394], ["Si", 0.3333, 0.6667, 0.394], ["Si", 0.3333, 0.1667, 0.394], ["Si", 0.5, 0.5, 0.394], ["Si", 0.6667, 0.8333, 0.394], ["Si", 0.5, 1.0, 0.394], ["Si", 0.6667, 0.3333, 0.394], ["Si", 0.8333, 0.6667, 0.394], ["Si", 0.8333, 0.1667, 0.394], ["C", 0.1667, 0.6667, 0.3796], ["C", 0.3333, 0.0, 0.3796], ["C", 0.1667, 0.1667, 0.3796], ["C", 0.3333, 0.5, 0.3796], ["C", 0.5, 0.8333, 0.3796], ["C", 0.5, 0.3333, 0.3796], ["C", 0.6667, 0.6667, 0.3796], ["C", 0.8333, 0.0, 0.3796], ["C", 0.6667, 0.1667, 0.3796], ["C", 0.8333, 0.5, 0.3796], ["C", 0.0, 0.8333, 0.3796], ["C", 0.0, 0.3333, 0.3796], ["H", 0.1667, 0.6667, 0.3553], ["H", 0.3333, 0.0, 0.3553], ["H", 0.1667, 0.1667, 0.3553], ["H", 0.3333, 0.5, 0.3553], ["H", 0.5, 0.8333, 0.3553], ["H", 0.5, 0.3333, 0.3553], ["H", 0.6667, 0.6667, 0.3553], ["H", 0.8333, 0.0, 0.3553], ["H", 0.6667, 0.1667, 0.3553], ["H", 0.8333, 0.5, 0.3553], ["H", 0.0, 0.8333, 0.3553], ["H", 0.0, 0.3333, 0.3553], ["Si", 0.0009, 0.5, 0.0008], ["Si", 0.1619, 0.8297, 0.9974], ["Si", 0.9998, 0.0012, 0.9993], ["Si", 0.1672, 0.3333, 0.9998], ["Si", 0.3334, 0.6655, 0.9998], ["Si", 0.3319, 0.165, 0.0006], ["Si", 0.4983, 0.499, 0.0011], ["Si", 0.667, 0.8329, 0.9993], ["Si", 0.498, 0.9994, 0.9989], ["Si", 0.6654, 0.3339, 0.0011], ["Si", 0.8293, 0.6635, 0.9992], ["Si", 0.8291, 0.165, 0.9974], ["C", 0.1672, 0.6667, 0.0139], ["C", 0.3302, 0.9966, 0.0133], ["C", 0.1656, 0.1668, 0.0142], ["C", 0.3318, 0.4991, 0.0143], ["C", 0.4998, 0.8332, 0.0134], ["C", 0.4986, 0.3327, 0.0148], ["C", 0.6655, 0.6658, 0.014], ["C", 0.8329, 0.0013, 0.0134], ["C", 0.665, 0.1658, 0.0134], ["C", 0.8335, 0.5001, 0.0144], ["C", 0.997, 0.832, 0.0128], ["C", 0.9983, 0.3307, 0.0132], ["Si", 0.167, 0.6672, 0.057], ["Si", 0.3325, 0.9988, 0.0566], ["Si", 0.1662, 0.1666, 0.0572], ["Si", 0.3328, 0.4998, 0.0574], ["Si", 0.4999, 0.8335, 0.0568], ["Si", 0.4997, 0.3331, 0.0576], ["Si", 0.6669, 0.6669, 0.0572], ["Si", 0.8333, 0.0006, 0.0567], ["Si", 0.6665, 0.1661, 0.0568], ["Si", 0.8336, 0.5004, 0.0574], ["Si", 0.9996, 0.8331, 0.0565], ["Si", 0.9995, 0.3324, 0.0568], ["C", 0.1667, 0.5, 0.0714], ["C", 0.3333, 0.8333, 0.0714], ["C", 0.1667, 1.0, 0.0714], ["C", 0.3333, 0.3333, 0.0714], ["C", 0.5, 0.6667, 0.0714], ["C", 0.5, 0.1667, 0.0714], ["C", 0.6667, 0.5, 0.0714], ["C", 0.8333, 0.8333, 0.0714], ["C", 0.6667, 1.0, 0.0714], ["C", 0.8333, 0.3333, 0.0714], ["C", 0.0, 0.6667, 0.0714], ["C", 0.0, 0.1667, 0.0714], ["Si", 0.1667, 0.5, 0.1145], ["Si", 0.3333, 0.8333, 0.1145], ["Si", 0.1667, 1.0, 0.1145], ["Si", 0.3333, 0.3333, 0.1145], ["Si", 0.5, 0.6667, 0.1145], ["Si", 0.5, 0.1667, 0.1145], ["Si", 0.6667, 0.5, 0.1145], ["Si", 0.8333, 0.8333, 0.1145], ["Si", 0.6667, 1.0, 0.1145], ["Si", 0.8333, 0.3333, 0.1145], ["Si", 0.0, 0.6667, 0.1145], ["Si", 0.0, 0.1667, 0.1145], ["C", 0.1667, 0.6667, 0.1288], ["C", 0.3333, 0.0, 0.1288], ["C", 0.1667, 0.1667, 0.1288], ["C", 0.3333, 0.5, 0.1288], ["C", 0.5, 0.8333, 0.1288], ["C", 0.5, 0.3333, 0.1288], ["C", 0.6667, 0.6667, 0.1288], ["C", 0.8333, 0.0, 0.1288], ["C", 0.6667, 0.1667, 0.1288], ["C", 0.8333, 0.5, 0.1288], ["C", 0.0, 0.8333, 0.1288], ["C", 0.0, 0.3333, 0.1288], ["Si", 0.1667, 0.6667, 0.1717], ["Si", 0.3333, 0.0, 0.1717], ["Si", 0.1667, 0.1667, 0.1717], ["Si", 0.3333, 0.5, 0.1717], ["Si", 0.5, 0.8333, 0.1717], ["Si", 0.5, 0.3333, 0.1717], ["Si", 0.6667, 0.6667, 0.1717], ["Si", 0.8333, 0.0, 0.1717], ["Si", 0.6667, 0.1667, 0.1717], ["Si", 0.8333, 0.5, 0.1717], ["Si", 0.0, 0.8333, 0.1717], ["Si", 0.0, 0.3333, 0.1717], ["C", 1.0, 0.5, 0.1859], ["C", 0.1667, 0.8333, 0.1859], ["C", 0.0, 0.0, 0.1859], ["C", 0.1667, 0.3333, 0.1859], ["C", 0.3333, 0.6667, 0.1859], ["C", 0.3333, 0.1667, 0.1859], ["C", 0.5, 0.5, 0.1859], ["C", 0.6667, 0.8333, 0.1859], ["C", 0.5, 1.0, 0.1859], ["C", 0.6667, 0.3333, 0.1859], ["C", 0.8333, 0.6667, 0.1859], ["C", 0.8333, 0.1667, 0.1859], ["Si", 1.0, 0.5, 0.2289], ["Si", 0.1667, 0.8333, 0.2289], ["Si", 0.0, 0.0, 0.2289], ["Si", 0.1667, 0.3333, 0.2289], ["Si", 0.3333, 0.6667, 0.2289], ["Si", 0.3333, 0.1667, 0.2289], ["Si", 0.5, 0.5, 0.2289], ["Si", 0.6667, 0.8333, 0.2289], ["Si", 0.5, 1.0, 0.2289], ["Si", 0.6667, 0.3333, 0.2289], ["Si", 0.8333, 0.6667, 0.2289], ["Si", 0.8333, 0.1667, 0.2289], ["C", 0.1667, 0.6667, 0.2433], ["C", 0.3333, 0.0, 0.2433], ["C", 0.1667, 0.1667, 0.2433], ["C", 0.3333, 0.5, 0.2433], ["C", 0.5, 0.8333, 0.2433], ["C", 0.5, 0.3333, 0.2433], ["C", 0.6667, 0.6667, 0.2433], ["C", 0.8333, 0.0, 0.2433], ["C", 0.6667, 0.1667, 0.2433], ["C", 0.8333, 0.5, 0.2433], ["C", 0.0, 0.8333, 0.2433], ["C", 0.0, 0.3333, 0.2433], ["H", 0.1667, 0.6667, 0.2676], ["H", 0.3333, 0.0, 0.2676], ["H", 0.1667, 0.1667, 0.2676], ["H", 0.3333, 0.5, 0.2676], ["H", 0.5, 0.8333, 0.2676], ["H", 0.5, 0.3333, 0.2676], ["H", 0.6667, 0.6667, 0.2676], ["H", 0.8333, 0.0, 0.2676], ["H", 0.6667, 0.1667, 0.2676], ["H", 0.8333, 0.5, 0.2676], ["H", 0.0, 0.8333, 0.2676], ["H", 0.0, 0.3333, 0.2676], ["O", 0.3538, 0.0346, 0.7842], ["Zr", 0.0008, 0.3349, 0.9335], ["Zr", 0.5986, 0.4334, 0.9307], ["O", 0.924, 0.5321, 0.7197], ["Zr", 0.4135, 0.218, 0.8766], ["O", 0.9289, 0.4476, 0.9071], ["O", 0.4953, 0.4985, 0.9636], ["Zr", 0.4725, 0.2167, 0.7568], ["O", 0.6661, 0.8376, 0.6587], ["O", 0.1658, 0.8589, 0.6603], ["O", 0.2316, 0.9132, 0.7193], ["O", 0.6606, 0.626, 0.7128], ["Zn", 0.8655, 0.0187, 0.8663], ["Zr", 0.2155, 0.5017, 0.693], ["Zr", 0.9716, 0.2863, 0.8102], ["N", 0.8083, 0.5565, 0.8393], ["O", 0.3134, 0.2706, 0.8407], ["Zr", 0.1602, 0.0791, 0.8215], ["O", 0.7006, 0.9854, 0.8956], ["N", 0.037, 0.5297, 0.6639], ["O", 0.4636, 0.904, 0.8467], ["O", 0.1732, 0.3412, 0.9612], ["Zr", 0.2069, 0.2992, 0.7503], ["Zr", 0.9782, 0.6521, 0.9345], ["O", 0.9304, 0.4568, 0.7897], ["O", 0.5272, 0.6522, 0.9049], ["O", 0.2499, 0.0457, 0.8986], ["Zn", 0.0933, 0.5073, 0.8719], ["N", 0.6481, 0.3287, 0.6659], ["O", 0.7782, 0.1883, 0.7156], ["O", 0.5212, 0.0662, 0.7344], ["Zn", 0.6432, 0.1649, 0.938], ["N", 0.0655, 0.3513, 0.7229], ["O", 0.1108, 0.0855, 0.7772], ["N", 0.146, 0.6627, 0.8444], ["Zr", 0.1965, 0.0411, 0.6911], ["O", 0.0063, 0.014, 0.9615], ["O", 0.5889, 0.2458, 0.8449], ["O", 0.786, 0.9095, 0.7727], ["O", 0.0978, 0.1188, 0.72], ["Zn", 0.7101, 0.4056, 0.8119], ["O", 0.5955, 0.6172, 0.7766], ["N", 0.5981, 0.2668, 0.9046], ["O", 0.1663, 0.3746, 0.7912], ["N", 0.1474, 0.8098, 0.9584], ["O", 0.8249, 0.967, 0.7161], ["Zr", 0.1909, 0.1443, 0.9303], ["Zn", 0.3291, 0.8334, 0.9425], ["O", 0.3385, 0.6605, 0.9622], ["Zr", 0.3599, 0.5245, 0.9299], ["O", 0.6604, 0.3382, 0.9638], ["Zn", 0.4955, 0.827, 0.684], ["Zr", 0.0274, 0.6741, 0.8064], ["O", 0.2251, 0.6738, 0.7154], ["O", 0.5008, 0.9896, 0.6614], ["O", 0.5026, 0.5015, 0.6597], ["Zr", 0.956, 0.9236, 0.7519], ["Zr", 0.5388, 0.7964, 0.8743], ["O", 0.9107, 0.3356, 0.8504], ["Zr", 0.5342, 0.403, 0.6957], ["Zn", 0.5985, 0.1466, 0.6905], ["N", 0.3785, 0.3391, 0.9112], ["Zr", 0.9558, 0.1744, 0.6947], ["N", 0.8236, 0.1658, 0.9571], ["Zn", 0.2965, 0.6816, 0.8149], ["Zn", 0.3668, 0.4423, 0.8158], ["O", 0.8529, 0.1891, 0.7738], ["Zr", 0.3428, 0.8491, 0.7481], ["Zr", 0.072, 0.7052, 0.6964], ["O", 0.0024, 0.4983, 0.963], ["O", 0.8185, 0.6443, 0.9614], ["Zr", 0.6849, 0.004, 0.7469], ["N", 0.6557, 0.3869, 0.7357], ["O", 0.1856, 0.4735, 0.9053], ["O", 0.8466, 0.6751, 0.6596], ["O", 0.9755, 0.8337, 0.7096], ["N", 0.7275, 0.8225, 0.847], ["O", 0.9984, 0.0075, 0.6618], ["Zr", 0.4963, 0.0583, 0.8167], ["O", 0.8961, 0.8928, 0.9], ["O", 0.5535, 0.9273, 0.7874], ["Zr", 0.8396, 0.3606, 0.7483], ["O", 0.3253, 0.1672, 0.9637], ["O", 0.8375, 0.1758, 0.659], ["O", 0.4974, 0.9996, 0.9614], ["O", 0.0422, 0.7479, 0.8932], ["Zr", 0.6212, 0.7745, 0.8059], ["Zr", 0.8204, 0.9757, 0.9321], ["N", 0.2097, 0.7294, 0.782], ["O", 0.1493, 0.3246, 0.662], ["O", 0.6802, 0.8368, 0.9623], ["O", 0.3818, 0.3281, 0.7762], ["O", 0.0348, 0.8618, 0.834], ["N", 0.4355, 0.6374, 0.8305], ["O", 0.3718, 0.2163, 0.716], ["O", 0.6383, 0.2416, 0.7869], ["O", 0.3464, 0.6661, 0.6597], ["O", 0.3328, 0.1731, 0.659], ["Zn", 0.734, 0.5798, 0.7543], ["O", 0.0168, 0.1717, 0.9126], ["Zr", 0.2384, 0.8461, 0.8715], ["Zr", 0.7701, 0.3932, 0.8737], ["Zr", 0.8589, 0.7391, 0.8664], ["O", 0.9212, 0.736, 0.7707], ["O", 0.3583, 0.4611, 0.7197], ["O", 0.3159, 0.0325, 0.8435], ["Zr", 0.7901, 0.7918, 0.6867], ["Zn", 0.5081, 0.6419, 0.7399], ["N", 0.5129, 0.816, 0.7276], ["Zn", 0.8442, 0.4198, 0.6795], ["O", 0.0011, 0.1291, 0.8337], ["O", 0.7592, 0.5634, 0.9007], ["O", 0.362, 0.8065, 0.9002]]}, "structure_after_r2scan": {"lattice_angstrom": [[9.228, 5.328, 0.0], [-9.228, 5.328, 0.0], [0.0, 0.0, 43.996]], "sites_fractional": [["Si", 0.0093, 0.5073, 0.6248], ["Si", 0.1682, 0.8395, 0.6225], ["Si", 0.9992, 0.0019, 0.6235], ["Si", 0.1623, 0.3302, 0.6236], ["Si", 0.3353, 0.6669, 0.6227], ["Si", 0.3352, 0.1703, 0.6222], ["Si", 0.4994, 0.5001, 0.6232], ["Si", 0.6667, 0.8344, 0.6215], ["Si", 0.4992, 0.9975, 0.6233], ["Si", 0.663, 0.3333, 0.6243], ["Si", 0.8361, 0.6668, 0.622], ["Si", 0.8327, 0.1691, 0.6219], ["C", 0.1711, 0.6728, 0.6089], ["C", 0.3357, 0.003, 0.6088], ["C", 0.1658, 0.1667, 0.6091], ["C", 0.3309, 0.4978, 0.6093], ["C", 0.5002, 0.8331, 0.6083], ["C", 0.5006, 0.3355, 0.6084], ["C", 0.6677, 0.6671, 0.6088], ["C", 0.8339, 0.0019, 0.6086], ["C", 0.6644, 0.1669, 0.6093], ["C", 0.8351, 0.499, 0.6098], ["C", 0.0002, 0.8359, 0.6085], ["C", 0.0006, 0.3361, 0.609], ["Si", 0.1673, 0.6676, 0.5659], ["Si", 0.334, 0.0004, 0.5657], ["Si", 0.1662, 0.1666, 0.5658], ["Si", 0.3324, 0.499, 0.566], ["Si", 0.4997, 0.8332, 0.5655], ["Si", 0.5004, 0.3337, 0.5657], ["Si", 0.6667, 0.6663, 0.5657], ["Si", 0.8338, 0.0003, 0.5656], ["Si", 0.6658, 0.1668, 0.566], ["Si", 0.8336, 0.4992, 0.5663], ["Si", 1.0, 0.834, 0.5656], ["Si", 0.0003, 0.3343, 0.566], ["C", 0.1667, 0.5, 0.5515], ["C", 0.3333, 0.8333, 0.5515], ["C", 0.1667, 1.0, 0.5515], ["C", 0.3333, 0.3333, 0.5515], ["C", 0.5, 0.6667, 0.5515], ["C", 0.5, 0.1667, 0.5515], ["C", 0.6667, 0.5, 0.5515], ["C", 0.8333, 0.8333, 0.5515], ["C", 0.6667, 1.0, 0.5515], ["C", 0.8333, 0.3333, 0.5515], ["C", 0.0, 0.6667, 0.5515], ["C", 0.0, 0.1667, 0.5515], ["Si", 0.1667, 0.5, 0.5084], ["Si", 0.3333, 0.8333, 0.5084], ["Si", 0.1667, 1.0, 0.5084], ["Si", 0.3333, 0.3333, 0.5084], ["Si", 0.5, 0.6667, 0.5084], ["Si", 0.5, 0.1667, 0.5084], ["Si", 0.6667, 0.5, 0.5084], ["Si", 0.8333, 0.8333, 0.5084], ["Si", 0.6667, 1.0, 0.5084], ["Si", 0.8333, 0.3333, 0.5084], ["Si", 0.0, 0.6667, 0.5084], ["Si", 0.0, 0.1667, 0.5084], ["C", 0.1667, 0.6667, 0.4941], ["C", 0.3333, 0.0, 0.4941], ["C", 0.1667, 0.1667, 0.4941], ["C", 0.3333, 0.5, 0.4941], ["C", 0.5, 0.8333, 0.4941], ["C", 0.5, 0.3333, 0.4941], ["C", 0.6667, 0.6667, 0.4941], ["C", 0.8333, 0.0, 0.4941], ["C", 0.6667, 0.1667, 0.4941], ["C", 0.8333, 0.5, 0.4941], ["C", 0.0, 0.8333, 0.4941], ["C", 0.0, 0.3333, 0.4941], ["Si", 0.1667, 0.6667, 0.4512], ["Si", 0.3333, 0.0, 0.4512], ["Si", 0.1667, 0.1667, 0.4512], ["Si", 0.3333, 0.5, 0.4512], ["Si", 0.5, 0.8333, 0.4512], ["Si", 0.5, 0.3333, 0.4512], ["Si", 0.6667, 0.6667, 0.4512], ["Si", 0.8333, 0.0, 0.4512], ["Si", 0.6667, 0.1667, 0.4512], ["Si", 0.8333, 0.5, 0.4512], ["Si", 0.0, 0.8333, 0.4512], ["Si", 0.0, 0.3333, 0.4512], ["C", 1.0, 0.5, 0.437], ["C", 0.1667, 0.8333, 0.437], ["C", 0.0, 0.0, 0.437], ["C", 0.1667, 0.3333, 0.437], ["C", 0.3333, 0.6667, 0.437], ["C", 0.3333, 0.1667, 0.437], ["C", 0.5, 0.5, 0.437], ["C", 0.6667, 0.8333, 0.437], ["C", 0.5, 1.0, 0.437], ["C", 0.6667, 0.3333, 0.437], ["C", 0.8333, 0.6667, 0.437], ["C", 0.8333, 0.1667, 0.437], ["Si", 1.0, 0.5, 0.394], ["Si", 0.1667, 0.8333, 0.394], ["Si", 0.0, 0.0, 0.394], ["Si", 0.1667, 0.3333, 0.394], ["Si", 0.3333, 0.6667, 0.394], ["Si", 0.3333, 0.1667, 0.394], ["Si", 0.5, 0.5, 0.394], ["Si", 0.6667, 0.8333, 0.394], ["Si", 0.5, 1.0, 0.394], ["Si", 0.6667, 0.3333, 0.394], ["Si", 0.8333, 0.6667, 0.394], ["Si", 0.8333, 0.1667, 0.394], ["C", 0.1667, 0.6667, 0.3796], ["C", 0.3333, 0.0, 0.3796], ["C", 0.1667, 0.1667, 0.3796], ["C", 0.3333, 0.5, 0.3796], ["C", 0.5, 0.8333, 0.3796], ["C", 0.5, 0.3333, 0.3796], ["C", 0.6667, 0.6667, 0.3796], ["C", 0.8333, 0.0, 0.3796], ["C", 0.6667, 0.1667, 0.3796], ["C", 0.8333, 0.5, 0.3796], ["C", 0.0, 0.8333, 0.3796], ["C", 0.0, 0.3333, 0.3796], ["H", 0.1667, 0.6667, 0.3553], ["H", 0.3333, 0.0, 0.3553], ["H", 0.1667, 0.1667, 0.3553], ["H", 0.3333, 0.5, 0.3553], ["H", 0.5, 0.8333, 0.3553], ["H", 0.5, 0.3333, 0.3553], ["H", 0.6667, 0.6667, 0.3553], ["H", 0.8333, 0.0, 0.3553], ["H", 0.6667, 0.1667, 0.3553], ["H", 0.8333, 0.5, 0.3553], ["H", 0.0, 0.8333, 0.3553], ["H", 0.0, 0.3333, 0.3553], ["Si", 0.0008, 0.4987, 0.0009], ["Si", 0.1625, 0.8284, 0.9979], ["Si", 0.0001, 0.0002, 0.9997], ["Si", 0.1679, 0.3325, 0.0001], ["Si", 0.3339, 0.6641, 0.0003], ["Si", 0.332, 0.164, 0.0011], ["Si", 0.4987, 0.4981, 0.0012], ["Si", 0.6674, 0.8321, 0.9995], ["Si", 0.4979, 0.9986, 0.9993], ["Si", 0.6651, 0.3337, 0.0013], ["Si", 0.8302, 0.6628, 0.9995], ["Si", 0.8286, 0.1633, 0.9975], ["C", 0.1673, 0.6652, 0.0142], ["C", 0.3304, 0.9958, 0.0137], ["C", 0.1657, 0.166, 0.0145], ["C", 0.3324, 0.4981, 0.0146], ["C", 0.5002, 0.8326, 0.0136], ["C", 0.4985, 0.332, 0.0151], ["C", 0.6659, 0.665, 0.0141], ["C", 0.8331, 0.0002, 0.0136], ["C", 0.6651, 0.1655, 0.0136], ["C", 0.834, 0.4993, 0.0146], ["C", 0.9975, 0.8314, 0.0131], ["C", 0.9985, 0.3298, 0.0132], ["Si", 0.167, 0.6668, 0.057], ["Si", 0.3324, 0.9986, 0.0568], ["Si", 0.1661, 0.1665, 0.0573], ["Si", 0.3329, 0.4995, 0.0574], ["Si", 0.5, 0.8333, 0.0568], ["Si", 0.4996, 0.333, 0.0576], ["Si", 0.6669, 0.6666, 0.0571], ["Si", 0.8333, 0.0004, 0.0567], ["Si", 0.6665, 0.1661, 0.0568], ["Si", 0.8336, 0.5002, 0.0573], ["Si", 0.9996, 0.8329, 0.0566], ["Si", 0.9994, 0.3321, 0.0568], ["C", 0.1667, 0.5, 0.0714], ["C", 0.3333, 0.8333, 0.0714], ["C", 0.1667, 1.0, 0.0714], ["C", 0.3333, 0.3333, 0.0714], ["C", 0.5, 0.6667, 0.0714], ["C", 0.5, 0.1667, 0.0714], ["C", 0.6667, 0.5, 0.0714], ["C", 0.8333, 0.8333, 0.0714], ["C", 0.6667, 1.0, 0.0714], ["C", 0.8333, 0.3333, 0.0714], ["C", 0.0, 0.6667, 0.0714], ["C", 0.0, 0.1667, 0.0714], ["Si", 0.1667, 0.5, 0.1145], ["Si", 0.3333, 0.8333, 0.1145], ["Si", 0.1667, 1.0, 0.1145], ["Si", 0.3333, 0.3333, 0.1145], ["Si", 0.5, 0.6667, 0.1145], ["Si", 0.5, 0.1667, 0.1145], ["Si", 0.6667, 0.5, 0.1145], ["Si", 0.8333, 0.8333, 0.1145], ["Si", 0.6667, 1.0, 0.1145], ["Si", 0.8333, 0.3333, 0.1145], ["Si", 0.0, 0.6667, 0.1145], ["Si", 0.0, 0.1667, 0.1145], ["C", 0.1667, 0.6667, 0.1288], ["C", 0.3333, 0.0, 0.1288], ["C", 0.1667, 0.1667, 0.1288], ["C", 0.3333, 0.5, 0.1288], ["C", 0.5, 0.8333, 0.1288], ["C", 0.5, 0.3333, 0.1288], ["C", 0.6667, 0.6667, 0.1288], ["C", 0.8333, 0.0, 0.1288], ["C", 0.6667, 0.1667, 0.1288], ["C", 0.8333, 0.5, 0.1288], ["C", 0.0, 0.8333, 0.1288], ["C", 0.0, 0.3333, 0.1288], ["Si", 0.1667, 0.6667, 0.1717], ["Si", 0.3333, 0.0, 0.1717], ["Si", 0.1667, 0.1667, 0.1717], ["Si", 0.3333, 0.5, 0.1717], ["Si", 0.5, 0.8333, 0.1717], ["Si", 0.5, 0.3333, 0.1717], ["Si", 0.6667, 0.6667, 0.1717], ["Si", 0.8333, 0.0, 0.1717], ["Si", 0.6667, 0.1667, 0.1717], ["Si", 0.8333, 0.5, 0.1717], ["Si", 0.0, 0.8333, 0.1717], ["Si", 0.0, 0.3333, 0.1717], ["C", 1.0, 0.5, 0.1859], ["C", 0.1667, 0.8333, 0.1859], ["C", 0.0, 0.0, 0.1859], ["C", 0.1667, 0.3333, 0.1859], ["C", 0.3333, 0.6667, 0.1859], ["C", 0.3333, 0.1667, 0.1859], ["C", 0.5, 0.5, 0.1859], ["C", 0.6667, 0.8333, 0.1859], ["C", 0.5, 1.0, 0.1859], ["C", 0.6667, 0.3333, 0.1859], ["C", 0.8333, 0.6667, 0.1859], ["C", 0.8333, 0.1667, 0.1859], ["Si", 1.0, 0.5, 0.2289], ["Si", 0.1667, 0.8333, 0.2289], ["Si", 0.0, 0.0, 0.2289], ["Si", 0.1667, 0.3333, 0.2289], ["Si", 0.3333, 0.6667, 0.2289], ["Si", 0.3333, 0.1667, 0.2289], ["Si", 0.5, 0.5, 0.2289], ["Si", 0.6667, 0.8333, 0.2289], ["Si", 0.5, 1.0, 0.2289], ["Si", 0.6667, 0.3333, 0.2289], ["Si", 0.8333, 0.6667, 0.2289], ["Si", 0.8333, 0.1667, 0.2289], ["C", 0.1667, 0.6667, 0.2433], ["C", 0.3333, 0.0, 0.2433], ["C", 0.1667, 0.1667, 0.2433], ["C", 0.3333, 0.5, 0.2433], ["C", 0.5, 0.8333, 0.2433], ["C", 0.5, 0.3333, 0.2433], ["C", 0.6667, 0.6667, 0.2433], ["C", 0.8333, 0.0, 0.2433], ["C", 0.6667, 0.1667, 0.2433], ["C", 0.8333, 0.5, 0.2433], ["C", 0.0, 0.8333, 0.2433], ["C", 0.0, 0.3333, 0.2433], ["H", 0.1667, 0.6667, 0.2676], ["H", 0.3333, 0.0, 0.2676], ["H", 0.1667, 0.1667, 0.2676], ["H", 0.3333, 0.5, 0.2676], ["H", 0.5, 0.8333, 0.2676], ["H", 0.5, 0.3333, 0.2676], ["H", 0.6667, 0.6667, 0.2676], ["H", 0.8333, 0.0, 0.2676], ["H", 0.6667, 0.1667, 0.2676], ["H", 0.8333, 0.5, 0.2676], ["H", 0.0, 0.8333, 0.2676], ["H", 0.0, 0.3333, 0.2676], ["O", 0.3464, 0.064, 0.7924], ["Zr", 0.0021, 0.3302, 0.934], ["Zr", 0.6022, 0.4367, 0.9307], ["O", 0.9239, 0.5377, 0.7194], ["Zr", 0.4166, 0.2115, 0.8785], ["O", 0.9342, 0.4428, 0.9067], ["O", 0.4955, 0.4968, 0.9638], ["Zr", 0.479, 0.213, 0.758], ["O", 0.6669, 0.8345, 0.6592], ["O", 0.1674, 0.8595, 0.6598], ["O", 0.2345, 0.9085, 0.7186], ["O", 0.6617, 0.6153, 0.7121], ["Zn", 0.877, 0.0154, 0.8662], ["Zr", 0.2099, 0.492, 0.6921], ["Zr", 0.9759, 0.2733, 0.8105], ["N", 0.8193, 0.5521, 0.8394], ["O", 0.3235, 0.2647, 0.8406], ["Zr", 0.1826, 0.0736, 0.8204], ["O", 0.706, 0.9773, 0.8953], ["N", 0.0349, 0.5288, 0.6637], ["O", 0.4646, 0.8959, 0.849], ["O", 0.1742, 0.3392, 0.9616], ["Zr", 0.2075, 0.2948, 0.7512], ["Zr", 0.9813, 0.6503, 0.935], ["O", 0.9364, 0.4558, 0.7879], ["O", 0.5365, 0.6457, 0.9056], ["O", 0.2573, 0.0434, 0.9018], ["Zn", 0.0944, 0.4941, 0.8715], ["N", 0.6511, 0.3301, 0.6645], ["O", 0.7637, 0.1692, 0.7164], ["O", 0.5078, 0.0422, 0.7445], ["Zn", 0.6457, 0.1663, 0.9393], ["N", 0.0521, 0.3462, 0.7222], ["O", 0.1118, 0.0846, 0.7764], ["N", 0.1534, 0.6524, 0.8445], ["Zr", 0.1992, 0.0394, 0.6912], ["O", 0.0064, 0.0126, 0.9621], ["O", 0.595, 0.2363, 0.8464], ["O", 0.7906, 0.902, 0.7729], ["O", 0.1004, 0.1203, 0.719], ["Zn", 0.7227, 0.4018, 0.8117], ["O", 0.6062, 0.6109, 0.7762], ["N", 0.604, 0.2685, 0.9056], ["O", 0.1701, 0.3765, 0.791], ["N", 0.1478, 0.8063, 0.959], ["O", 0.8251, 0.9596, 0.7167], ["Zr", 0.1934, 0.1432, 0.9311], ["Zn", 0.3305, 0.831, 0.9431], ["O", 0.339, 0.6576, 0.9628], ["Zr", 0.3629, 0.5267, 0.93], ["O", 0.6605, 0.3395, 0.9642], ["Zn", 0.4961, 0.8216, 0.6843], ["Zr", 0.0337, 0.6701, 0.8068], ["O", 0.2197, 0.6623, 0.7152], ["O", 0.5006, 0.9851, 0.661], ["O", 0.5, 0.4971, 0.6602], ["Zr", 0.9607, 0.9193, 0.7521], ["Zr", 0.5465, 0.7872, 0.8742], ["O", 0.912, 0.3255, 0.8499], ["Zr", 0.5304, 0.3898, 0.6951], ["Zn", 0.6432, 0.1547, 0.6818], ["N", 0.3817, 0.3373, 0.9118], ["Zr", 0.9499, 0.1643, 0.695], ["N", 0.8236, 0.1625, 0.9574], ["Zn", 0.3061, 0.6744, 0.815], ["Zn", 0.3777, 0.4368, 0.8155], ["O", 0.8623, 0.1848, 0.7726], ["Zr", 0.3395, 0.8313, 0.7459], ["Zr", 0.0757, 0.706, 0.6957], ["O", 0.0012, 0.4951, 0.9631], ["O", 0.8223, 0.6448, 0.9617], ["Zr", 0.6822, 0.996, 0.7498], ["N", 0.6588, 0.3754, 0.735], ["O", 0.1868, 0.4639, 0.9056], ["O", 0.8457, 0.6705, 0.6596], ["O", 0.9803, 0.8337, 0.7088], ["N", 0.7367, 0.815, 0.848], ["O", 0.9959, 0.005, 0.6618], ["Zr", 0.4977, 0.0529, 0.8187], ["O", 0.9037, 0.8878, 0.9007], ["O", 0.5755, 0.9284, 0.7925], ["Zr", 0.8549, 0.3574, 0.7466], ["O", 0.3253, 0.1637, 0.9644], ["O", 0.8283, 0.1686, 0.6592], ["O", 0.4968, 0.9985, 0.9618], ["O", 0.0512, 0.7424, 0.8935], ["Zr", 0.6328, 0.7663, 0.8064], ["Zr", 0.8227, 0.9707, 0.9321], ["N", 0.2273, 0.7451, 0.7842], ["O", 0.1439, 0.3184, 0.6616], ["O", 0.6811, 0.8359, 0.9626], ["O", 0.3844, 0.3308, 0.7749], ["O", 0.0451, 0.8552, 0.8335], ["N", 0.4462, 0.6313, 0.8311], ["O", 0.3743, 0.2067, 0.717], ["O", 0.6409, 0.2349, 0.7884], ["O", 0.3437, 0.6632, 0.66], ["O", 0.3363, 0.1762, 0.6595], ["Zn", 0.7424, 0.5711, 0.7533], ["O", 0.0149, 0.1657, 0.913], ["Zr", 0.2478, 0.8329, 0.8724], ["Zr", 0.775, 0.3881, 0.8741], ["Zr", 0.8717, 0.7365, 0.8668], ["O", 0.929, 0.7327, 0.7705], ["O", 0.3509, 0.4541, 0.7194], ["O", 0.3216, 0.0241, 0.8478], ["Zr", 0.7894, 0.7874, 0.6873], ["Zn", 0.5131, 0.631, 0.7399], ["N", 0.5149, 0.8055, 0.7282], ["Zn", 0.8417, 0.4455, 0.6791], ["O", 0.0113, 0.1242, 0.8329], ["O", 0.7675, 0.5625, 0.9006], ["O", 0.3637, 0.7869, 0.902]]}, "definitions": "The barrier for holes is the channel's valence edge less the insulator's, and that for electrons is the insulator's conduction edge less the channel's. By our own rule, the glass's valence edge passes over one filled level for every 20 anions, which in oxides usually puts it 0.2 to 0.7 eV under the highest, and with nitrogen can put it further. Its conduction edge passes over up to as many empty levels that are spread over fewer than ten atoms.", "run_times": ["r²SCAN and HSE06 on the channel's crystal (8 atoms): 8 s on 16 vCPUs (Intel Xeon).", "melt, quench and vibrations of the glass with PET-MAD, 6 runs (109 atoms): 2,217 to 3,262 s each on 4 vCPUs (AMD EPYC).", "r²SCAN relaxation of the glass in the DFT code, 6 runs (109 atoms): 235 to 1,387 s each on 16 vCPUs (AMD EPYC, Intel Xeon).", "levels of the glass in the DFT code, once with HSE06 and twice with dielectric-dependent PBE0, 6 runs (109 atoms): 264 to 502 s each on 16 vCPUs (AMD EPYC, Intel Xeon).", "melt and quench of the insulator on the channel with PET-MAD, 10 runs (281 atoms): 1,092 to 2,116 s each on 16 vCPUs (AMD EPYC, Intel Xeon).", "r²SCAN relaxation of the stack in the DFT code, 10 runs (377 atoms): 192 to 466 s each on 16 vCPUs (AMD EPYC, Intel Xeon)."]}